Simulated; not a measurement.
{"formula": "Pt6Bi2As", "space_group": "C2/m", "property": "plasma frequency and Fermi velocity", "method": {"name": "r²SCAN", "program": "The DFT code and BoltzTraP2 26.3.1", "known_error": "In our tests on 28 metals, its plasma frequencies missed the measured ones by 13% in the median and were mostly too high, most of all in the magnets Fe and FeSn, at 1.7 and 2.6 times the measured."}, "notes": ["BoltzTraP2 interpolated the bands from 2496 irreducible k-points. The sums over the Fermi surface are at 300 K, without spin–orbit coupling. The plasma frequency is Drude's, unscreened. All electrons are taken to have one mean free path λ, which isn't calculated. Correlations that make electrons heavier are left out."], "values": {"plasma_frequency_eV": 3.59, "rms_fermi_velocity_1e5_m_per_s": 3.72, "resistivity_times_mean_free_path_1e-16_ohm_m2": 15.6, "lowest_plasma_frequency_eV": 3.02, "highest_plasma_frequency_eV": 4.05, "resistivity_times_mean_free_path_along_best_axis_1e-16_ohm_m2": 12.2, "resistivity_times_mean_free_path_along_worst_axis_1e-16_ohm_m2": 22.3}, "structure": {"cell": {"a": 9.846, "b": 5.65, "c": 6.225, "beta": 105.55}, "sites": [["Pt", "4i", 0.1211, 0, 0.6976], ["Pt", "8j", 0.1357, 0.2561, 0.3114], ["Bi", "4i", 0.3609, 0, 0.1617], ["As", "2a", 0, 0, 0]], "relaxed_in": "r²SCAN", "starting_structure": "a calculated one from the Alexandria database"}, "ground_state": {"method": "r²SCAN", "program": "dft", "energy_above_hull_meV_per_atom": 121, "magnetic_order": "none"}, "notes_on_the_results": {"notes": ["The plasma frequency is 4.05 eV at 8° from a, 3.62 along b and 3.02 at 8° from the normal to the ab plane, with a root mean square of 3.59. On their own k-mesh, these sums have 0.66 states per eV and atom at the Fermi level.", "The resistivity times λ is 12.2 × 10⁻¹⁶ Ω m² at 8° from the normal to the bc plane, 15.2 along b and 22.3 at 8° from c, with a harmonic mean of 15.6."]}, "run_times": {"this_property": ["r²SCAN single point with band energies, 9 runs (9 atoms, 288 k-points): from 11 s (bands at 129 k-points) to 45 s (bands at 889 k-points) on 16 vCPUs, summing to 3.3 min.", "BoltzTraP2, band interpolation and Boltzmann transport, 4 runs (9 atoms, 6 bands): from 5 s (129 irreducible k-points) to 49 s (2,496 irreducible k-points) on 4 vCPUs (AMD EPYC), summing to 69 s.", "Together these used 57 vCPU-minutes."]}}